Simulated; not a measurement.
{"series": "Loss of OH from Si(OH)ₙF₄₋ₙ as a radical, in the gas", "what_changes": "the number of OH ligands, n", "about": "These values are gathered from the members' own records, and the series may have further members that aren't given here. A pair of members is compared in the methods that have both. The methods disagree on it if two put it in opposite orders, each by more than any stated margin, and it's otherwise too close to tell if one is within that margin. Signs are counted likewise. A percentage is null where the mean size is within the margin. Agreement between methods doesn't show that they're right.", "quantities": [{"quantity": "the reaction's enthalpy at 298 K, in kJ/mol", "methods_and_checks": ["Single points, in Gaussian bases, on PBE0-D3(BJ) structures, with shared vibrational and spin–orbit terms. CCSD(T) is in a triple-zeta basis, with MP2's correction to quadruple zeta. A member may never have been made. The check that follows covers only the members that are marked as within it. On 36 measured main-group bond enthalpies (nearly all to H, halogens or alkyls, and none of them to Ga or In), ωB97M-V is off by a mean of 10 kJ/mol (3.1%), and passes the marks that were set beforehand."], "members": [{"member": "SiF3(OH)", "ωB97M-V": 581.4, "PBE0-D3(BJ)": 555.8, "r²SCAN-D4": 555.9, "ωB97M(2)": 578.3, "CCSD(T)": 583.2}, {"member": "SiF2(OH)2", "ωB97M-V": 579.8, "PBE0-D3(BJ)": 553.6, "r²SCAN-D4": 552.9, "ωB97M(2)": 577.5, "CCSD(T)": 581.2}, {"member": "SiF(OH)3", "ωB97M-V": 577.4, "PBE0-D3(BJ)": 550.4, "r²SCAN-D4": 549.3, "ωB97M(2)": 575.5, "CCSD(T)": 578.0}, {"member": "Si(OH)4", "ωB97M-V": 577.0, "PBE0-D3(BJ)": 549.4, "r²SCAN-D4": 547.7, "ωB97M(2)": 575.4, "CCSD(T)": 576.9}], "agreement": {"margin": 4.0, "all methods": {"on_each_member's_sign": {"agree": 4, "disagree": 0}, "on_each_pair's_order": {"agree": 0, "disagree": 0, "too_close_to_tell": 6}}, "PBE0-D3(BJ) against ωB97M-V": {"on_each_member's_sign": {"agree": 4, "disagree": 0}, "on_each_pair's_order": {"agree": 1, "disagree": 0, "too_close_to_tell": 5}, "mean_difference": -26.6, "mean_absolute_difference_as_percent_of_the_mean_size": 4.6, "mean_absolute_difference_in_changes_between_members_as_percent_of_their_mean_size": null}, "r²SCAN-D4 against ωB97M-V": {"on_each_member's_sign": {"agree": 4, "disagree": 0}, "on_each_pair's_order": {"agree": 1, "disagree": 0, "too_close_to_tell": 5}, "mean_difference": -27.4, "mean_absolute_difference_as_percent_of_the_mean_size": 4.7, "mean_absolute_difference_in_changes_between_members_as_percent_of_their_mean_size": null}, "ωB97M(2) against ωB97M-V": {"on_each_member's_sign": {"agree": 4, "disagree": 0}, "on_each_pair's_order": {"agree": 0, "disagree": 0, "too_close_to_tell": 6}, "mean_difference": -2.22, "mean_absolute_difference_as_percent_of_the_mean_size": 0.4, "mean_absolute_difference_in_changes_between_members_as_percent_of_their_mean_size": null}, "CCSD(T) against ωB97M-V": {"on_each_member's_sign": {"agree": 4, "disagree": 0}, "on_each_pair's_order": {"agree": 1, "disagree": 0, "too_close_to_tell": 5}, "mean_difference": 0.925, "mean_absolute_difference_as_percent_of_the_mean_size": 0.2, "mean_absolute_difference_in_changes_between_members_as_percent_of_their_mean_size": null}}}, {"quantity": "the length of the bond that breaks, in Å", "methods_and_checks": ["Relaxed in PBE0-D3(BJ), in the DFT code. On 33 measured gas-phase bond lengths, PBE0-D3(BJ) is off by a mean of 0.009 Å (0.5%), and passes the marks that were set beforehand."], "members": [{"member": "SiF3(OH)", "PBE0-D3(BJ)": 1.604}, {"member": "SiF2(OH)2", "PBE0-D3(BJ)": 1.616}, {"member": "SiF(OH)3", "PBE0-D3(BJ)": 1.627}, {"member": "Si(OH)4", "PBE0-D3(BJ)": 1.631}]}]}